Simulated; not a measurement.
{"formula": "Ga2O3", "space_group": "C2/m", "property": "an insulator's quasiparticle gap, as photoemission measures it", "method": {"name": "G₀W₀, starting from the crystal as relaxed in r²SCAN", "program": "dft", "settings": {"start": "PBE"}, "as_run": ["G₀W₀ from PBE, by the DFT code, on the structure that r²SCAN relaxed in the DFT code, with the screening's full dependence on frequency and without spin–orbit coupling or phonons."], "by_quantity": ["band gap, least direct gap: G₀W₀ from PBE"], "in_general": "One step of many-body perturbation theory corrects a starting functional's band edges for screened exchange and correlation. Excitons, phonons and spin–orbit coupling, which usually lower absorption edges, are left out. Started from r²SCAN it averaged 0.1 eV above 24 simple solids' measured gaps, and started from HSE06 0.3, scattering by 0.2. From r²SCAN, shallow filled d levels left gaps too narrow, by 1.4 eV in CuCl and 0.5 in ZnO, probably partly because our basis is incomplete. The DFT code calculates the quasiparticle levels. Our own scripts extrapolate them in plane waves and k-points, interpolate the corrections onto the crystal's denser bands, and for heavy atoms may estimate spin–orbit coupling from its effect in r²SCAN.", "caveats": ["One step of GW depends on its start. From PBE it usually leaves gaps too narrow, most with shallow filled d levels, or where it more than doubles PBE's gap."]}, "notes": ["G₀W₀ from PBE, by the DFT code, on the structure that r²SCAN relaxed in the DFT code, with the screening's full dependence on frequency and without spin–orbit coupling or phonons."], "caution": "Some of these results are doubtful; see the notes after them.", "structure": {"cell": {"a": 12.257, "b": 3.039, "c": 5.808, "beta": 103.8}, "sites": [["Ga", "4i", 0.0905, 0, 0.2948], ["Ga", "4i", 0.3413, 0, 0.1855], ["O", "4i", 0.1642, 0, 0.6091], ["O", "4i", 0.1733, 0, 0.0635], ["O", "4i", 0.4963, 0, 0.7562]], "relaxed_in": "r²SCAN", "starting_structure": "a measured one from the Crystallography Open Database"}, "values": {"band_gap_by_G₀W₀_from_PBE_in_eV": 4.44, "least_direct_gap_by_G₀W₀_from_PBE_in_eV": 4.55, "excess_of_the_least_direct_gap_over_the_band_gap_by_G₀W₀_from_PBE_in_eV": 0.1}, "notes_on_the_results": {"notes": ["Band gap by G₀W₀: 4.44 eV, indirect, from the zone-boundary point k = (1, 0, −0.5) to Γ. The least direct gap is 4.55 eV, at Γ. Here k is in the reciprocal axes of the conventional cell.", "In PBE, G₀W₀'s two edge states lie 2.38 eV apart. With bare exact exchange in place of PBE's exchange and correlation they would lie 12.6 eV apart, so screening takes back 8.2 eV. The quasiparticles' weights Z are 0.76 at the top and 0.83 at the bottom.", "Convergence: 72 k-points, with the screening and the empty bands cut off at 100 eV, give an unconverged 4.10 eV. Extrapolating the mesh, from 48 and 72 points, changes that by −0.02 eV. Extrapolating the basis, by runs with harder PAW files and cutoffs of up to 260 eV on a coarser mesh, and by a remainder that is fitted to higher cutoffs in small cells, changes it by +0.36 eV. An edge lies between the mesh's points, where the correction is interpolated. The numerical error is about ±0.07 eV, mostly from the basis.", "Spin–orbit coupling changes r²SCAN's gap by under 0.02 eV."], "on_the_method": {"caveats": ["An edge lies between the mesh's points, where the correction is interpolated. The numerical error is about ±0.07 eV, mostly from the basis."], "uncertainty_of_the_calculation": {"band gap": "0.07 eV"}}}, "run_times": {"this_calculation": ["G₀W₀@PBE quasiparticle energies with their ground state, 5 runs (10 atoms): from 8 s (6 k-points, 283 bands, 100 eV screening cutoff) to 2.8 min (48 k-points, 283 bands, 100 eV screening cutoff) on 4 vCPUs (AMD EPYC), summing to 6.9 min.", "G₀W₀@PBE quasiparticle energies with their ground state (10 atoms, 72 k-points, 283 bands, 100 eV screening cutoff): 2.3 min on 16 vCPUs (AMD EPYC).", "r²SCAN single point with band energies, 2 runs (10 atoms, 96 k-points): 9 s (bands at 32 k-points) and 12 s (bands at 1 k-point) on 4 vCPUs (Intel Xeon).", "r²SCAN+SOC single point with band energies (10 atoms, 96 k-points, with a search for the band edges over many further k-points): 81 s on 16 vCPUs (Intel Xeon).", "Together these used 87 vCPU-minutes."]}}